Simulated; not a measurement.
{"formula": "TiMn2", "space_group": "P6_3/mmc", "property": "relaxed structure and formation energy", "method": {"name": "r²SCAN", "program": "dft", "known_error": "On magnetic metals in our tests, it missed measured formation enthalpies by 0.08 eV per atom and volumes by 2% on average. Its competing phases and elements may have used one too. Put on one zero, their energies agreed within 0.13 meV per atom in nine of ten, but about one magnetic run in fifty ended in another state."}, "notes": ["The hull is built from a list of measured and predicted phases of these elements, in the same method. Most of those were relaxed by a learned potential and then loosely by DFT, which in a few left the potential's cell as it was.", "In our tests the cohesive energies of 22 transition metals missed by 0.4 eV per atom on average, and a compound carries its elements' errors in proportion.", "The states at the Fermi level are averaged over about 0.1 eV.", "A label such as Mn1 counts that element's sites, in the structure's order.", "The formation energy is relative to ω-Ti (lower in r²SCAN than its usual form) and antiferromagnetic δ-Mn (lower in r²SCAN than its usual form).", "r²SCAN can give a metal moments that are too large, or that the real one lacks, and can choose the wrong order."], "caution": "Some of these results are doubtful; see the notes after them.", "values": {"formation_energy_eV_per_atom": -0.134, "energy_above_hull_meV_per_atom": 0, "cohesive_energy_eV_per_atom": 3.85, "band_gap_eV": 0.0, "states_at_fermi_level_per_eV_per_atom": 0.56, "unenhanced_sommerfeld_coefficient_mJ_per_K2_per_mol_of_atoms": 1.32, "density_g_per_cm3": 6.16, "volume_Å3_per_atom": 14.18, "magnetic_order": "antiferromagnetic", "kind_of_order_is_decided_in_this_method": true, "net_moment_μB_per_formula_unit": 0.0, "dimensions_of_bonding": 3, "is_polar": false, "nearest_neighbours_Å": {"Mn–Mn": 2.41, "Ti–Ti": 2.85}, "neighbours": {"Ti": "4 Ti (1 at 2.85 and 3 at 3.08 Å) and 12 Mn (6 at 2.87, 3 at 2.88 and 3 at 2.93 Å)", "Mn1": "6 Mn at 2.47 Å and 6 Ti at 2.93 Å [icosahedron]", "Mn2": "6 Mn (2 at 2.41, 2 at 2.47 and 2 at 2.58 Å) and 6 Ti (4 at 2.87 and 2 at 2.88 Å) [icosahedron]"}, "lowest_mixture_of_other_formulas": [{"formula": "TiMn3", "space_group": "P6_3/mmc", "share_of_atoms": 0.667, "formation_energy_eV_per_atom": -0.07, "structure_is_by_analogy": true}, {"formula": "TiMn", "space_group": "Pm-3m", "share_of_atoms": 0.333, "formation_energy_eV_per_atom": -0.124, "structure_is_by_analogy": true}], "energy_above_that_mixture_meV_per_atom": -46}, "measured": ["Measured at an unlisted temperature: a = 4.833 Å and c = 7.938 Å (Portugaliae physica 17, 173, 1986; COD 1523418). The relaxed volume is 6.0% larger. In the measured cell, the relaxed fractional coordinates put every atom within 0.05 Å of its measured place.", "The measured enthalpy of formation is −0.3 ± 0.023 eV per atom, at 298 K, by drop calorimetry, taken here to be of the form with space group P6_3/mmc (Chen et al., Acta Materialia, 2003).", "The measured isotropic Young's modulus is 217 GPa, at room temperature, from micro-indentation and thermal expansion, on a polycrystal (Broz et al., Journal of Alloys and Compounds, 2018).", "The measured hardness is about 11 GPa, a Vickers hardness, at room temperature, by micro-indentation, on a polycrystal (Broz et al., Journal of Alloys and Compounds, 2018).", "The measured melting point is 1598 K (quoted by Krusenbaum et al., Materials, 2026).", "A measured enthalpy of formation is usually for about 298 K, and from the elements in their standard states. It includes zero-point motion and the heat that the compound and its elements take up from 0 K, which a calculated formation energy leaves out.", "Measured: formation enthalpy -86.75 kJ/mol (298 K, drop calorimetry).", "Measured: formation enthalpy -87 kJ/mol (give or take 0.023, at 298 K, by drop calorimetry).", "Measured: volume 13.27 Å³/atom (diffraction).", "Measured: volume 13.38 Å³/atom (diffraction)."], "structure": {"cell": {"a": 4.985, "c": 7.91}, "sites": [["Ti", "4f", "1/3", "2/3", 0.0695], ["Mn", "2a", 0, 0, 0], ["Mn", "6h", 0.8277, 0.6554, 0.25]], "relaxed_in": "r²SCAN", "before_relaxation": {"source": "a calculated one from the Materials Project", "space_group": "P6_3/mmc", "cell": {"a": 5.086, "c": 7.725}, "sites": [["Ti", "4f", "1/3", "2/3", 0.0607], ["Mn", "2a", 0, 0, 0], ["Mn", "6h", 0.8293, 0.6586, 0.25]]}}, "notes_on_the_results": {"notes": ["DFT reaches this structure both by itself and after a learned potential has taken the relaxation's first steps. No distortion of lower symmetry was looked for, except any that an order of spins or orbitals brings, so the crystal may be unstable against one.", "Another structure of this formula, one built by analogy in space group R-3m, lies 30 meV per atom above the crystal.", "The relaxed crystal is itself among the listed phases, one from the Materials Project, and the Materials Project or the COD lists a sample in its space group.", "In its magnetic order, a distortion strains the crystal by up to 1.7% and shifts atoms by up to 0.09 Å, which is averaged out in the structure that is given."]}, "run_times": {"relaxation_and_ground_state": ["r²SCAN single point, 8 runs (12 atoms, spin-polarised): from 21 s (75 k-points) to 6.7 min (405 k-points, light settings) on 4 vCPUs, summing to 17 min.", "r²SCAN single point, 4 runs (spin-polarised, light settings): from 99 s (12 atoms, 320 k-points) to 6.9 min (24 atoms, 160 k-points) on 16 vCPUs, summing to 17 min.", "r²SCAN single point (24 atoms, 250 k-points, spin-polarised, light settings): 1.9 min on one H100 GPU.", "r²SCAN relaxation, 14 runs (spin-polarised): from 11 s (12 atoms, 320 k-points, 2 steps) to 5.4 min (12 atoms, 320 k-points, 7 steps) on 4 vCPUs, summing to 26 min.", "r²SCAN relaxation, 3 runs (spin-polarised): from 3 s (12 atoms, 256 k-points, 2 steps) to 5 s (24 atoms, 128 k-points, 8 steps) on one H100 GPU, summing to 12 s.", "r²SCAN relaxation, 2 runs (spin-polarised, 2 steps): 9 s (12 atoms, 320 k-points) and 16 s (24 atoms, 128 k-points) on 16 vCPUs (AMD EPYC).", "r²SCAN relaxation, with its SCF unconverged (12 atoms, 108 k-points, spin-polarised): 82 s on 4 vCPUs (AMD EPYC 9R45).", "r²SCAN relaxation (12 atoms, 108 k-points, spin-polarised, 4 steps): 1.8 min on 16 vCPUs (AMD EPYC).", "r²SCAN single point, 60 runs: from 9 s (12 atoms, 320 k-points, light settings) to 5.0 min (12 atoms, 405 k-points, spin-polarised, light settings) on 4 vCPUs, summing to 75 min.", "r²SCAN single point, 5 runs (spin-polarised): from 16 s to 86 s (both of those: 12 atoms, 320 k-points, light settings) on 16 vCPUs, summing to 3.1 min.", "r²SCAN single point, with its SCF unconverged, 2 runs (24 atoms, spin-polarised, light settings): 7.1 min (160 k-points) and 27 min (250 k-points) on 4 vCPUs (Intel Xeon).", "r²SCAN single point with band energies (24 atoms, 280 k-points, bands at 137 k-points, spin-polarised): 5 s on one H100 GPU.", "Together these used 16 vCPU-hours and 2.2 min of an H100."]}}